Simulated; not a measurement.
{"formula": "YMg3Ag", "space_group": "P2_1/m", "property": "relaxed structure and formation energy", "method": {"name": "r²SCAN", "program": "dft", "known_error": "On alloys and other crystals with few anions or none in our tests, it missed measured formation enthalpies by 0.05 eV per atom and volumes by 1.5% on average. Its competing phases and elements may have used any of our builds. Put on one zero, their energies agreed within 0.13 meV per atom in nine of ten, but about one magnetic run in fifty ended in another state."}, "notes": ["A learned potential took the relaxation's first steps, and DFT finished it. No distortion of lower symmetry was looked for, except any that an order of spins or orbitals brings, so the crystal may be unstable against one.", "The hull is built from a list of measured and predicted phases of these elements, in the same method. Most of those were relaxed by a learned potential and then loosely by DFT, which in a few left the potential's cell as it was.", "In our tests the cohesive energies of 22 transition metals missed by 0.4 eV per atom on average, and a compound carries its elements' errors in proportion.", "The states at the Fermi level are averaged over about 0.1 eV.", "A label such as Mg1 counts that element's sites, in the structure's order.", "The formation energy is relative to hcp Y (ferromagnetic in r²SCAN, unlike the real metal; the moments lower that metal by about 40 meV per Y atom), hcp Mg and fcc Ag.", "Our list of phases has no other structure of this formula, so none was compared."], "values": {"formation_energy_eV_per_atom": -0.146, "energy_above_hull_meV_per_atom": 42, "cohesive_energy_eV_per_atom": 2.57, "band_gap_eV": 0.0, "states_at_fermi_level_per_eV_per_atom": 0.51, "unenhanced_sommerfeld_coefficient_mJ_per_K2_per_mol_of_atoms": 1.21, "density_g_per_cm3": 3.83, "volume_Å3_per_atom": 23.38, "magnetic_order": "none", "dimensions_of_bonding": 3, "is_polar": false, "nearest_neighbours_Å": {"Mg–Ag": 2.78, "Y–Ag": 3.04}, "neighbours": {"Y": "4 Ag (1 at 3.04, 1 at 3.06 and 2 at 3.18 Å), 9 Mg at 3.40 to 3.53 Å and 2 Y at 3.80 Å", "Mg1": "1 Ag at 2.78 Å, 8 Mg at 3.11 to 3.40 Å and 3 Y (1 at 3.52 and 2 at 3.53 Å)", "Mg2": "2 Ag at 2.84 and 2.89 Å, 6 Mg at 2.91 to 3.29 Å and 3 Y (1 at 3.40, 1 at 3.48 and 1 at 3.52 Å)", "Ag": "5 Mg (1 at 2.78, 2 at 2.84 and 2 at 2.89 Å) and 4 Y (1 at 3.04, 1 at 3.06 and 2 at 3.18 Å)"}, "shortest_distances_of_other_pairs_Å": {"Ag–Ag": 3.45}, "lowest_mixture_of_other_formulas": [{"formula": "Y5Mg16Ag5", "space_group": "Cmcm", "share_of_atoms": 0.946, "formation_energy_eV_per_atom": -0.183, "structure_is_by_analogy": true}, {"formula": "YMgAg", "space_group": "P-62m", "share_of_atoms": 0.054, "formation_energy_eV_per_atom": -0.284, "structure_is_from": "the Materials Project"}], "energy_above_that_mixture_meV_per_atom": 42}, "structure": {"cell": {"a": 5.656, "b": 5.854, "c": 7.565, "beta": 111.05}, "sites": [["Y", "2e", 0.0939, 0.25, 0.379], ["Mg", "2e", 0.0426, 0.25, 0.9017], ["Mg", "4f", 0.5024, 0.0018, 0.8027], ["Ag", "2e", 0.6728, 0.25, 0.5409]], "relaxed_in": "r²SCAN", "before_relaxation": {"source": "a calculated one from the Alexandria database", "space_group": "P2_1/m", "cell": {"a": 5.647, "b": 5.9, "c": 7.606, "beta": 110.82}, "sites": [["Y", "2e", 0.0951, 0.25, 0.3783], ["Mg", "2e", 0.0442, 0.25, 0.9047], ["Mg", "4f", 0.4977, 0.0018, 0.8009], ["Ag", "2e", 0.6771, 0.25, 0.5434]]}}, "notes_on_the_results": {"notes": ["No lower state came from starting with parallel or opposed spins."]}, "run_times": {"relaxation_and_ground_state": ["The learned potential PET-MAD, first guess at the structure, which DFT may not use (10 atoms): 11 s on 4 vCPUs (AMD EPYC).", "r²SCAN single point, 4 runs (10 atoms): from 10 s (150 k-points, light settings) to 16 s (48 k-points, spin-polarised) on 4 vCPUs (AMD EPYC), summing to 47 s.", "r²SCAN single point, 9 runs: from 8 s (10 atoms, 150 k-points, spin-polarised, light settings) to 17 s (20 atoms, 72 k-points, spin-polarised, light settings) on 16 vCPUs, summing to 1.9 min.", "r²SCAN relaxation, 2 runs (10 atoms): 10 s (160 k-points, 4 steps) and 18 s (392 k-points, 3 steps) on 16 vCPUs (AMD EPYC).", "r²SCAN single point with band energies (10 atoms, 200 k-points, bands at 292 k-points): 13 s on 16 vCPUs (AMD EPYC).", "Together these used 45 vCPU-minutes."]}}